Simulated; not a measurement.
{"formula": "LaNb2Al4", "space_group": "I4/mmm", "property": "Bader charges", "method": {"name": "r²SCAN, with Bader's analysis of the density", "program": "our DFT code", "known_error": "In our tests on over 100 crystals, our DFT code's and VASP's mean charges of an element differed by 0.01 e in the median, and by about 0.3 e at most, in perchlorates, where our DFT code's match a calculation with all the electrons."}, "notes": ["A Bader charge is not an oxidation state: in a salt it's usually smaller, and in an alloy it also counts how the atoms share the space.", "Our own script averages the atoms' charges, and gives any maximum of the density on a bond between two like atoms of a non-metal or metalloid to those atoms.", "Electrons between the atoms, as in an electride, count as an atom's unless the density has a maximum there."], "structure": {"cell": {"a": 7.046, "c": 5.469}, "sites": [["La", "2a", 0, 0, 0], ["Nb", "4d", 0, 0.5, 0.25], ["Al", "8h", 0.308, 0.308, 0]], "relaxed_in": "r²SCAN", "starting_structure": "a calculated one from the Alexandria database"}, "values": {"mean_charges_e": {"La": 1.24, "Nb": 0.09, "Al": -0.36}, "mean_basin_volumes_Å3": {"La": 21.7, "Nb": 19.8, "Al": 18.6}}, "ground_state": {"method": "r²SCAN", "program": "our DFT code", "energy_above_hull_meV_per_atom": 64, "magnetic_order": "none"}, "run_times": {"this_property": ["Our DFT code, r²SCAN single point with Bader charges (7 atoms, 9×9×9 k-mesh): 29 s on 4 vCPUs (Intel Xeon)."]}}